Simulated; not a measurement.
{"formula": "Y3AlTe", "space_group": "C2/m", "property": "plasma frequency and Fermi velocity", "method": {"name": "r²SCAN+rVV10", "program": "The DFT code and BoltzTraP2 26.3.1", "known_error": "In our tests on 28 metals, its plasma frequencies missed the measured ones by 13% in the median and were mostly too high, most of all in the magnets Fe and FeSn, at 1.7 and 2.6 times the measured."}, "notes": ["BoltzTraP2 interpolated the bands from 2116 irreducible k-points. The sums over the Fermi surface are at 300 K, without spin–orbit coupling. The plasma frequency is Drude's, unscreened. All electrons are taken to have one mean free path λ, which isn't calculated. Correlations that make electrons heavier are left out.", "These are the figures of the magnetic order that is given, and can change much with that order."], "caution": "The crystal's structure or ground state is in some doubt; see the notes after the results.", "structure": {"cell": {"a": 13.62, "b": 4.364, "c": 11.793, "beta": 124.92}, "sites": [["Y", "4i", 0.0299, 0, 0.1717], ["Y", "4i", 0.2028, 0, 0.6028], ["Y", "4i", 0.2904, 0, 0.1367], ["Al", "4i", 0.3816, 0, 0.938], ["Te", "4i", 0.4375, 0, 0.6168]], "relaxed_in": "r²SCAN+rVV10", "starting_structure": "a calculated one from the Alexandria database"}, "values": {"plasma_frequency_eV": 1.69, "rms_fermi_velocity_1e5_m_per_s": 2.63, "resistivity_times_mean_free_path_1e-16_ohm_m2": 46.9, "lowest_plasma_frequency_eV": 1.0, "highest_plasma_frequency_eV": 2.53, "resistivity_times_mean_free_path_along_best_axis_1e-16_ohm_m2": 21.6, "resistivity_times_mean_free_path_along_worst_axis_1e-16_ohm_m2": 124}, "ground_state": {"method": "r²SCAN+rVV10", "program": "dft", "energy_above_hull_meV_per_atom": 105, "magnetic_order": "antiferromagnetic"}, "notes_on_the_results": {"notes": ["The plasma frequency is 2.53 eV along b, 1.10 at 14° from c and 1.00 at 14° from the normal to the bc plane, with a root mean square of 1.69. On their own k-mesh, these sums have 0.46 states per eV and atom at the Fermi level.", "The resistivity times λ is 21.6 × 10⁻¹⁶ Ω m² along b, 103 at 7° from c and 124 at 7° from the normal to the bc plane, with a harmonic mean of 46.9.", "The remaining notes are on the crystal's structure and ground state.", "Only some starts reach its moments, and DFT often gives such a metal moments that the real one lacks, so this one's may not be real."]}, "run_times": {"this_property": ["r²SCAN+rVV10 single point with band energies, 13 runs (20 atoms, 168 k-points, spin-polarised): from 85 s (bands at 46 k-points) to 3.2 min (bands at 529 k-points) on 16 vCPUs, summing to 30 min.", "BoltzTraP2, band interpolation and Boltzmann transport, 5 runs (20 atoms): from 3 s (24 bands, 46 irreducible k-points) to 28 s (26 bands, 2,116 irreducible k-points) on 4 vCPUs (AMD EPYC), summing to 46 s.", "Together these used 8.1 vCPU-hours."]}}